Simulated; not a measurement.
{"material": "amorphous Si₆₀La₄₀ oxide", "family": "silicate glasses and oxynitrides", "design": {"base": "Si", "second": "La", "second_percent": 40, "third": null, "third_percent": 0, "fourth": null, "fourth_percent": 0, "nitrogen": 0}, "nominal_atomic_percent": {"La": 14.29, "O": 64.29, "Si": 21.43}, "method": "One cell of this glass, which learned potentials quenched from the melt and DFT then relaxed. One cell's values scatter about the glass's. Springs kept the hot anions from pairing. So fast a quench leaves more disorder than a real glass has, and the composition may really crystallise or unmix. VASP then calculated the cells in r²SCAN+rVV10 at one k-point, without spin. A cell counts as relaxed if no force is over 0.15 eV/Å. A learned potential proposes how the ions follow a strain or a field, and directions in which it slides are pinned. That can leave one cell's modulus a fifth too high. The moduli are Voigt's averages, an upper bound. Neighbours are counted within 1.32 times the cation's usual distance to its three nearest anions, and their means are over the cations. The mean bond length averages each kind of bond's median. The formation energy is from the elements' crystals and molecules, whose runs had their own cutoff and k-meshes, with no correction. The electrons' responses are plain r²SCAN's. The spectrum is of independent electrons on a finer mesh, with the empty bands raised by HSE06's shift. Tauc's line is fitted where α is 30,000 to 200,000 per cm, and no gap is given where it ends well below the cells' lowest transitions. The index is at 633 nm, from ε∞ in a finite field, with that spectrum's dispersion.", "check_against_measurements": {"summary": "Against measurements on dense films and bulk glasses of oxides and oxynitrides, this method's mean error, and its root-mean-square error in a change, were: density 1% low and 5% (45 cases); Young's modulus 18% low and 21% (29 cases); index 1% high and 3% (34 cases); dielectric constant κ 3% low and 37% (76 cases); Tauc gap 13% low and 23% (31 cases, and 1 with no value). Over amorphous materials of all sorts, they were 1% high and 2% for 50 bond lengths, and 1% high and 13% for 53 coordination numbers. No formation energy or thermal conductivity was compared.", "properties": {"density": {"bar": "met", "least_change_taken_as_resolved": "12%"}, "Young's modulus": {"bar": "missed, with an error in a change of 21% (23% among films), against a bar of 11% and 64% for predicting no change", "least_change_taken_as_resolved": "26%"}, "refractive index": {"bar": "missed, with an error in a change of 4.1% among films, against a bar of 3.5% and 19% for predicting no change", "least_change_taken_as_resolved": "7%"}, "dielectric constant κ": {"bar": "missed, with an error in a change of 37% (45% among films), against a bar of 15% and 90% for predicting no change", "least_change_taken_as_resolved": "57%"}, "Tauc gap": {"bar": "missed, with an error in a change of 23%, against a bar of 9% and 39% for predicting no change", "least_change_taken_as_resolved": "26%"}, "mean bond length": {"bar": "missed, with an error in a change of 2.7% among films, against a bar of 2% and 22% for predicting no change", "least_change_taken_as_resolved": "4%"}, "mean coordination number": {"bar": "missed, with an error in a change of 13% (15% among films), against a bar of 10% and 69% for predicting no change", "least_change_taken_as_resolved": "17%"}}}, "known_limit": "In the comparison with measurements, five of nine films with much La or Zr had a calculated κ of 1.6 to 1.8 times the measured one, though two of LaLuO₃ had a third too little. So a rise in κ that comes from adding either may not be real.", "atoms_in_the_cell": {"La": 14, "O": 63, "Si": 21}, "density_g_per_cm3": 4.277, "youngs_modulus_gpa": 73.998, "mean_coordination": 5.4, "mean_bond_length_angstrom": 2.105, "formation_energy_ev_per_atom": -3.326, "bulk_modulus_gpa": 68.401, "shear_modulus_gpa": 28.036, "failures": [], "structure_from_the_learned_potential": {"cubic_cell_side_angstrom": 11.129, "positions_angstrom": {"La": [[1.115, 10.229, 8.898], [7.029, 5.22, 0.704], [7.809, 1.491, 1.868], [2.354, 2.83, 10.998], [8.741, 4.38, 4.446], [3.306, 7.082, 2.457], [1.15, 2.413, 6.066], [0.259, 9.935, 1.678], [7.908, 0.591, 8.665], [5.105, 4.215, 7.669], [5.458, 8.203, 5.707], [0.903, 6.606, 10.859], [6.04, 0.812, 5.318], [1.562, 7.017, 5.947]], "O": [[4.518, 1.949, 6.787], [8.482, 7.828, 9.475], [3.832, 8.456, 0.645], [0.78, 9.209, 6.742], [9.283, 2.762, 9.5], [3.45, 2.23, 2.031], [2.576, 0.789, 4.251], [4.315, 10.303, 5.007], [1.69, 3.106, 3.717], [4.531, 6.853, 9.581], [1.823, 5.708, 4.058], [5.634, 1.322, 3.12], [0.791, 4.582, 7.225], [7.175, 9.613, 4.759], [4.426, 11.071, 0.575], [7.088, 2.917, 8.167], [6.792, 0.856, 10.832], [9.942, 5.721, 0.501], [1.122, 1.15, 1.923], [4.954, 6.451, 4.25], [1.944, 4.806, 1.581], [2.962, 8.377, 4.619], [4.305, 8.817, 7.935], [10.817, 4.535, 2.786], [8.879, 9.443, 0.297], [10.276, 2.586, 5.026], [10.379, 5.785, 5.509], [9.183, 0.088, 3.845], [3.321, 2.679, 8.866], [10.775, 0.392, 5.872], [5.981, 3.106, 1.356], [7.993, 2.16, 4.267], [1.122, 7.842, 1.617], [7.221, 7.427, 1.146], [9.871, 9.103, 5.115], [2.751, 5.067, 10.236], [11.031, 3.363, 0.281], [8.039, 5.216, 9.179], [8.333, 0.891, 6.391], [2.944, 9.989, 2.528], [6.981, 5.199, 3.161], [6.297, 4.513, 5.59], [3.708, 6.488, 7.086], [9.266, 4.053, 7.178], [6.202, 10.495, 7.441], [9.653, 1.027, 0.329], [8.778, 8.957, 2.731], [1.979, 10.331, 0.062], [2.052, 7.753, 8.797], [4.703, 3.856, 3.598], [9.999, 6.401, 8.019], [4.663, 5.785, 0.94], [0.576, 1.544, 9.75], [6.691, 10.04, 1.432], [5.936, 9.738, 9.929], [7.301, 6.932, 7.224], [8.754, 3.646, 1.646], [5.373, 4.492, 9.96], [4.094, 0.129, 8.859], [1.086, 9.954, 4.249], [11.004, 8.645, 10.336], [9.643, 10.21, 8.931], [2.142, 0.777, 7.379]], "Si": [[8.66, 9.673, 4.196], [10.414, 2.073, 10.544], [2.866, 10.079, 4.212], [3.308, 9.919, 0.905], [2.178, 1.69, 2.969], [3.535, 1.38, 7.945], [8.375, 6.667, 8.352], [8.393, 3.752, 8.531], [5.141, 10.059, 8.55], [4.979, 2.66, 2.512], [3.57, 7.408, 8.43], [10.148, 4.359, 1.284], [1.325, 4.586, 3.04], [0.066, 9.99, 5.535], [5.716, 5.029, 4.162], [9.474, 8.992, 9.98], [9.261, 1.285, 5.101], [10.458, 5.196, 6.997], [5.93, 10.71, 0.131], [4.275, 5.538, 10.534], [7.819, 8.834, 1.398]]}}, "structure_relaxed_by_dft": {"cubic_cell_side_angstrom": 11.121, "positions_angstrom": {"La": [[1.117, 10.23, 8.899], [7.02, 5.212, 0.7], [7.799, 1.49, 1.857], [2.358, 2.833, 10.984], [8.729, 4.391, 4.439], [3.307, 7.084, 2.477], [1.142, 2.425, 6.03], [0.232, 9.933, 1.699], [7.898, 0.59, 8.645], [5.128, 4.222, 7.687], [5.46, 8.206, 5.707], [0.933, 6.627, 10.875], [6.031, 0.826, 5.316], [1.559, 7.021, 5.953]], "O": [[4.501, 1.967, 6.774], [8.47, 7.842, 9.445], [3.817, 8.436, 0.641], [0.776, 9.214, 6.746], [9.303, 2.751, 9.506], [3.438, 2.224, 2.015], [2.573, 0.792, 4.247], [4.311, 10.305, 5.028], [1.683, 3.107, 3.693], [4.541, 6.853, 9.585], [1.821, 5.698, 4.074], [5.621, 1.306, 3.113], [0.82, 4.608, 7.206], [7.165, 9.612, 4.743], [4.409, 11.06, 0.564], [7.104, 2.908, 8.174], [6.785, 0.846, 10.812], [9.967, 5.725, 0.481], [1.102, 1.129, 1.93], [4.948, 6.443, 4.259], [1.939, 4.83, 1.576], [2.972, 8.374, 4.616], [4.318, 8.788, 7.917], [10.801, 4.542, 2.787], [8.854, 9.443, 0.287], [10.267, 2.593, 5.005], [10.373, 5.784, 5.496], [9.18, 0.089, 3.82], [3.342, 2.673, 8.888], [10.757, 0.405, 5.85], [5.97, 3.096, 1.348], [7.989, 2.157, 4.252], [1.127, 7.858, 1.648], [7.212, 7.416, 1.15], [9.855, 9.104, 5.118], [2.759, 5.072, 10.223], [11.035, 3.348, 0.3], [8.048, 5.212, 9.172], [8.328, 0.882, 6.373], [2.955, 9.984, 2.531], [6.963, 5.18, 3.156], [6.29, 4.496, 5.592], [3.712, 6.451, 7.088], [9.291, 4.038, 7.183], [6.195, 10.487, 7.428], [9.65, 1.009, 0.358], [8.778, 8.942, 2.723], [1.961, 10.306, 0.063], [2.057, 7.744, 8.783], [4.683, 3.838, 3.602], [9.99, 6.404, 8.001], [4.647, 5.779, 0.962], [0.594, 1.518, 9.773], [6.673, 10.03, 1.437], [5.916, 9.712, 9.923], [7.275, 6.919, 7.211], [8.742, 3.651, 1.624], [5.391, 4.498, 9.975], [4.068, 0.112, 8.83], [1.09, 9.943, 4.254], [10.992, 8.638, 10.334], [9.65, 10.229, 8.933], [2.118, 0.809, 7.37]], "Si": [[8.654, 9.67, 4.181], [10.42, 2.051, 10.561], [2.87, 10.079, 4.212], [3.293, 9.906, 0.906], [2.169, 1.683, 2.958], [3.524, 1.387, 7.936], [8.365, 6.667, 8.337], [8.414, 3.742, 8.537], [5.134, 10.042, 8.537], [4.968, 2.648, 2.507], [3.576, 7.387, 8.424], [10.145, 4.362, 1.277], [1.317, 4.593, 3.036], [0.062, 9.99, 5.534], [5.701, 5.012, 4.164], [9.468, 8.995, 9.968], [9.256, 1.286, 5.083], [10.461, 5.198, 6.986], [5.916, 10.696, 0.127], [4.281, 5.54, 10.54], [7.808, 8.829, 1.393]]}}, "run_times": ["melt and quench on the learned potential PET-MAD-S 1.6 (with VASP's single points, to correct its pressure), 6 runs (98 atoms): 3,628 to 8,881 s each on 4 vCPUs (AMD EPYC, Intel Xeon).", "r²SCAN+rVV10 relaxation in VASP, 6 runs (98 atoms): 406 to 2,047 s each on 16 vCPUs (AMD EPYC, Intel Xeon).", "r²SCAN response to a field in VASP, 4 runs (98 atoms): 1,529 to 2,501 s each on 16 vCPUs (AMD EPYC).", "r²SCAN response to a field in VASP (again, by damped steps, as the Born charges had missed their sum rule) (98 atoms): 1,460 s on 16 vCPUs (AMD EPYC).", "r²SCAN+rVV10 force constants in VASP, 4 runs (98 atoms): 522 to 1,142 s each on 16 vCPUs (AMD EPYC, Intel Xeon).", "r²SCAN+rVV10 elastic constants in VASP, 6 runs (98 atoms): 989 to 2,021 s each on 16 vCPUs (AMD EPYC, Intel Xeon).", "HSE06 levels in VASP, 4 runs (98 atoms): 249 to 378 s each on 16 vCPUs (AMD EPYC).", "r²SCAN optical spectrum in VASP, 4 runs (98 atoms): 576 to 745 s each on 16 vCPUs (AMD EPYC, Intel Xeon)."]}